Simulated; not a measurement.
{"formula": "MgZn2O3", "space_group": "Imm2", "property": "point defect", "of": {"defect": "Ho on Zn's site"}, "method": {"name": "HSE06 supercell at one k-point, with the atoms held where r²SCAN left them after a search in PBEsol, and corrected for its size, with the 4f electrons of Ho held in the core, as many as Ho³⁺ has", "program": "VASP 6.6.1, with our DFT code for the band gap and the permittivities, and pydefect 0.10.1 for the correction", "known_error": "This sort of defect wasn't checked systematically, but donors' levels deeper than 0.1 eV were 0.3 eV from measured ones on average, and anion vacancies' 0.5 eV; any level at which the 4f shell of Ho gains or loses an electron is missing, and so is any charge that needs one."}, "notes": ["Charges from +1 to −1 were calculated, in a supercell of 54 atoms whose images lie 9.6 Å apart. There, at one mean-value k-point, away from Γ, VASP relaxed ten defect structures with PBEsol, and then, with r²SCAN, the best at each charge that the defect held. A relaxation stops, often at its first step in the second functional, once it is predicted to gain under 4 meV more in the first or 8 meV in the second, and that gain is counted. One that runs out of steps may have up to 50 meV left. The size correction (after Kumagai and Oba) uses a static permittivity of 7.5 to 7.8 by axis.", "Only the nearest neighbours are listed, so longer bonds may be left out.", "The remaining notes are on the crystal's structure and ground state.", "The gap of an oxide of Zn, Cd, In or tetravalent Sn in r²SCAN is often half the real one."], "caution": "Some of these results are doubtful; see the notes after them.", "structure": {"cell": {"a": 3.231, "b": 9.662, "c": 4.536}, "sites": [["Mg", "2a", 0, 0, 0], ["Zn", "4d", 0, 0.3333, 0.9961], ["O", "2b", 0, 0.5, 0.7443], ["O", "4d", 0, 0.1656, 0.7481]], "relaxed_in": "r²SCAN", "starting_structure": "a calculated one from the Alexandria database"}, "values": {"host_band_gap_eV": 3.21, "stable_charges": [1, 0], "transition_levels": [{"charges": "+1/0", "above_valence_band_eV": 3.14, "below_conduction_band_eV": 0.06, "kind": "shallow donor"}]}, "ground_state": {"method": "r²SCAN", "program": "our DFT code", "energy_above_hull_meV_per_atom": 47, "magnetic_order": "none"}, "notes_on_the_results": {"notes": ["VASP then ran HSE06 on two of the defect's structures and on the perfect cell, with the atoms held. Those are the states that were stable in r²SCAN or might become so, and the hybrid hasn't tested any other charge. The valence-band top is the perfect cell's highest level, moved by r²SCAN's step from its k-point to the true top, and the gap of 3.2 eV is HSE06's by our DFT code.", "As the Fermi level rises through the gap, the defect's charge goes from +1 to 0. (+1/0) is shallow: no deeper state of its electron was found, and a hydrogen-like model with a calculated band mass of 0.27 free-electron masses binds it by roughly 0.064 eV. No negative state was found to be stable in the gap.", "Counting from the valence-band top, the study from r²SCAN's energies, in the same gap, has (+1/0) shallow, about 0.064 eV from the conduction-band bottom by a hydrogen-like model.", "At a charge of +1, it has 4 O at 2.10 Å, where Zn had 4 O at 1.98 Å.", "In HSE06 some of the charge is in a band at a charge of 0, so that state is left out.", "The 4f electrons of Ho are held in the core, so any band edge, level or trapping that they would bring is left out. At a charge of −1 the extra electrons spread widely from each of the search's usual starting structures that settled in PBEsol, whose conduction band lies too low. So four distorted starting structures were relaxed again at a k-point where that band lies 1.01 eV higher. None gave a settled structure with those electrons localised in the gap. A DX centre isn't ruled out.", "These further numbers aren't settled. A state at a charge of 0 isn't counted, since some of the charge is in a band. If it is counted, then by HSE06's own states, at +1 and 0, (+1/0) lies 0.46 eV inside the conduction band. The energy of so spread an electron depends on the cell. At its one k-point, the perfect crystal's lowest empty level lies 0.97 eV above the conduction-band bottom, and the electron gains up to 0.21 eV by exchange with itself.", "A shallow level's depth isn't the hybrid's own, since the model takes its mass and permittivity from the study in r²SCAN. HSE06 often makes so wide a gap too narrow, by a few tenths of an eV or, in the widest, by over 2 eV, so levels may lie further from one edge or both than is given, and one just inside the true gap may be missed."]}, "run_times": {"this_property": ["Our DFT code, r²SCAN single point (6 atoms, 128 k-points): 6 s on 4 vCPUs (AMD EPYC).", "Our DFT code, HSE06 single point with band energies (6 atoms, 135 k-points, bands at 1 k-point): 20 s on 16 vCPUs (AMD EPYC).", "Our DFT code, r²SCAN single point with band energies (6 atoms, 243 k-points, bands at 4 k-points): 9 s on 4 vCPUs (AMD EPYC).", "Our DFT code, r²SCAN DFPT Γ-point phonons, permittivity and Born charges with their ground state (6 atoms, 192 k-points, further k-points of its own for the field's response): 48 s on 4 vCPUs (Intel Xeon 6975P-C).", "pydefect, finite-size charge corrections, 10 runs: 2 to 3 s each on 4 vCPUs, summing to 23 s.", "Its runs, timed or not, include those on the perfect crystal, and the semilocal search for the defect's structures."]}}